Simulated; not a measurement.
{"formula": "Mg3BN3", "space_group": "P6_3/mmc", "property": "point defect", "of": {"defect": "Li on Mg's site", "site": ["Mg", "4f", "1/3", "2/3", 0.1227]}, "method": {"name": "DD-RSH-CAM supercell at one k-point, with the atoms held where r²SCAN left them after a search in PBEsol, and corrected for its size", "program": "VASP 6.6.1, with our DFT code for the band gap and the permittivities, and pydefect 0.10.1 for the correction", "known_error": "Four deep acceptors' levels were 0.4 to 1.2 eV deeper than measured."}, "notes": ["Only the nearest neighbours are listed, so longer bonds may be left out.", "The remaining notes are on the crystal's structure and ground state.", "The gap in r²SCAN is typically 20 to 30% too narrow, by our tests."], "caution": "The crystal's structure or ground state is in some doubt; see the notes after the results.", "values": {"host_band_gap_eV": 3.54, "stable_charges": [0, -1], "further_charges_may_be_stable": true, "transition_levels": [{"charges": "0/-1", "above_valence_band_eV": 1.66, "below_conduction_band_eV": 1.88}]}, "structure": {"cell": {"a": 3.535, "c": 16.006}, "sites": [["Mg", "2b", 0, 0, 0.25], ["Mg", "4f", "1/3", "2/3", 0.1227], ["B", "2a", 0, 0, 0], ["N", "2c", "1/3", "2/3", 0.25], ["N", "4e", 0, 0, 0.0837]], "relaxed_in": "r²SCAN", "starting_structure": "a measured one from the Crystallography Open Database"}, "ground_state": {"method": "r²SCAN", "program": "our DFT code", "energy_above_hull_meV_per_atom": 16, "magnetic_order": "none"}, "notes_on_the_results": {"notes": ["Charges from +1 to −1 were calculated, in a supercell of 126 atoms whose images lie 10.6 Å apart. There, at one mean-value k-point, away from Γ, VASP relaxed eight defect structures with PBEsol, and then, with r²SCAN, the best at each charge that the defect held. A relaxation stops, often at its first step in the second functional, once it is predicted to gain under 4 meV more in the first or 8 meV in the second, and that gain is counted. One that runs out of steps may have up to 50 meV left. The size correction (after Kumagai and Oba) uses a static permittivity of 6.3 to 13.6 by axis. Of two sites it is on the one that is lowest at a charge of −1, by 0.87 eV in PBEsol. Its other charges were started only there, and on another site its levels may differ.", "VASP then ran DD-RSH-CAM on three of the defect's structures and on the perfect cell, with the atoms held. Those are the states that were stable in r²SCAN or might become so, and the hybrid hasn't tested any other charge. The valence-band top is the perfect cell's highest level, moved by r²SCAN's step from its k-point to the true top, and the gap of 3.5 eV is DD-RSH-CAM's by our DFT code. DD-RSH-CAM's share of exact exchange falls from 100% at short range to 26% at long range, which is the inverse of the crystal's electronic permittivity, and is half way between at 0.4 Å.", "As the Fermi level rises through the gap, the defect's charge goes from 0 to −1. (0/−1) lies 1.66 eV above the valence-band top and 1.88 eV below the conduction-band bottom. No positive state was found to be stable in the gap (but no starting structure put a second hole into the first one's distortion).", "Counting from the valence-band top, the study from r²SCAN's energies, in HSE06's gap of 2.5 eV, has (0/−1) at 1.14 eV. That puts (0/−1) 1.39 eV below HSE06's conduction-band bottom. That study's energy at a charge of 0 isn't plain r²SCAN's, whose self-interaction tends to spread a carrier. The trapped hole's energy is taken from its orbital, as calculated in the same structure without that carrier.", "At a charge of −1, it has 4 N at 2.09 to 2.19 Å, where Mg had 4 N at 2.04 to 2.13 Å. At a charge of 0, with one unpaired electron and 66% of the atoms' spin on one N, it has 4 N at 2.15 Å, where Mg had 4 N at 2.04 to 2.13 Å.", "With self-interaction taken out, the study in r²SCAN traps a hole 1.14 eV from the valence-band top, at a charge of 0. Methods can differ by half an eV or more on such a carrier, even on one structure.", "The remaining notes are on the crystal's structure and ground state.", "Only estimates put some other structures of this formula higher, so one may still be lower. They rest partly on a stored DFT result in our DFT code's r²SCAN+rVV10, shifted by a fit to the scale of our DFT code's r²SCAN, and partly on a structure that a learned potential relaxed, and DFT didn't."]}, "run_times": {"this_property": ["Our DFT code, r²SCAN DFPT permittivity and Born charges with their ground state (14 atoms, 128 k-points, further k-points of its own for the field's response): 10 s on 16 vCPUs (AMD EPYC).", "Our DFT code, RPA@r²SCAN dielectric matrix at one q-point with its ground state (14 atoms, 9 k-points, 723 empty bands, 150 eV screening cutoff): 11 s on 16 vCPUs (AMD EPYC).", "Our DFT code, DD-RSH-CAM single point (14 atoms, 98 k-points): 20 s on 16 vCPUs (AMD EPYC).", "Our DFT code, r²SCAN single point (14 atoms, 98 k-points): 6 s on 4 vCPUs (AMD EPYC).", "Our DFT code, HSE06 single point (14 atoms, 98 k-points): 17 s on 16 vCPUs (AMD EPYC).", "Our DFT code, r²SCAN single point with band energies (14 atoms, 128 k-points, bands at 4 k-points): 8 s on 4 vCPUs (AMD EPYC).", "Our DFT code, r²SCAN DFPT Γ-point phonons, permittivity and Born charges with their ground state (14 atoms, 128 k-points, further k-points of its own for the field's response): 18 s on 16 vCPUs (AMD EPYC).", "pydefect, finite-size charge corrections, 14 runs: 2 to 7 s each on 4 vCPUs (AMD EPYC), summing to 55 s.", "Its runs, timed or not, include those on the perfect crystal, and the semilocal search for the defect's structures."]}}